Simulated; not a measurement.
{"series": "Defects on Si's site in β-Si3N4, at a charge of −4, as scatterers of heat", "what_changes": "the guest", "about": "These values are gathered from the members' own records, and the series may have further members that aren't given here. A pair of members is compared in the methods that have both. The methods disagree on it if two put it in opposite orders, each by more than any stated margin, and it's otherwise too close to tell if one is within that margin. Signs are counted likewise. A percentage is null where the mean size is within the margin. Agreement between methods doesn't show that they're right.", "quantities": [{"quantity": "the thermal resistivity that 1e20 defects per cm³ add at 300 K, in m K/kW", "methods_and_checks": ["Each value is from VASP's force constants in that method, our T-matrix for one defect, and phono3py's Boltzmann equation, with our own sum over the three lowest branches. HSE06 and PBEsol take part of their force constants from r²SCAN, so the three aren't independent. Scattering by free carriers is left out, and for dopants that give them the measured added resistivity is typically four times r²SCAN's. For other impurities r²SCAN's is typically off by a factor of 1.6, either way. Both missed our pass mark of 1.5. Defects nearly always lower the conductivity, so the tally of signs says little here."], "members": [{"member": "a vacancy", "note": "Our conductivity of pure β-Si3N4 is 1.5 to 2 times the measured one.", "r²SCAN": 6.64, "HSE06": 6.84, "PBEsol": 8.68}, {"member": "Pt", "note": "In r²SCAN the guest has moved 0.8 Å off the site of the Si that it replaces, so it isn't a plain substitution. Our conductivity of pure β-Si3N4 is 1.5 to 2 times the measured one.", "r²SCAN": 15.3, "HSE06": 15.4, "PBEsol": 17.6}], "agreement": {"all methods": {"on_each_member's_sign": {"agree": 2, "disagree": 0}, "on_each_pair's_order": {"agree": 1, "disagree": 0}}, "HSE06 against r²SCAN": {"on_each_member's_sign": {"agree": 2, "disagree": 0}, "on_each_pair's_order": {"agree": 1, "disagree": 0}, "mean_difference": 0.15, "mean_absolute_difference_as_percent_of_the_mean_size": 1.4, "mean_absolute_difference_in_changes_between_members_as_percent_of_their_mean_size": 1.2}, "PBEsol against r²SCAN": {"on_each_member's_sign": {"agree": 2, "disagree": 0}, "on_each_pair's_order": {"agree": 1, "disagree": 0}, "mean_difference": 2.17, "mean_absolute_difference_as_percent_of_the_mean_size": 19.8, "mean_absolute_difference_in_changes_between_members_as_percent_of_their_mean_size": 3.0}}}, {"quantity": "the fall in the conductivity, as a mean over directions, at 300 K with 1e20 defects per cm³, in per cent", "methods_and_checks": ["Each value is from VASP's force constants in that method, our T-matrix for one defect, and phono3py's Boltzmann equation, with our own sum over the three lowest branches. HSE06 and PBEsol take part of their force constants from r²SCAN, so the three aren't independent. Scattering by free carriers is left out, and for dopants that give them the measured added resistivity is typically four times r²SCAN's. For other impurities r²SCAN's is typically off by a factor of 1.6, either way. Both missed our pass mark of 1.5. Defects nearly always lower the conductivity, so the tally of signs says little here."], "members": [{"member": "a vacancy", "note": "Our conductivity of pure β-Si3N4 is 1.5 to 2 times the measured one.", "r²SCAN": 58.0, "HSE06": 58.7, "PBEsol": 58.9}, {"member": "Pt", "note": "In r²SCAN the guest has moved 0.8 Å off the site of the Si that it replaces, so it isn't a plain substitution. Our conductivity of pure β-Si3N4 is 1.5 to 2 times the measured one.", "r²SCAN": 76.1, "HSE06": 76.1, "PBEsol": 74.3}], "agreement": {"margin": 1.0, "all methods": {"on_each_member's_sign": {"agree": 2, "disagree": 0}, "on_each_pair's_order": {"agree": 1, "disagree": 0}}, "HSE06 against r²SCAN": {"on_each_member's_sign": {"agree": 2, "disagree": 0}, "on_each_pair's_order": {"agree": 1, "disagree": 0}, "mean_difference": 0.35, "mean_absolute_difference_as_percent_of_the_mean_size": 0.5, "mean_absolute_difference_in_changes_between_members_as_percent_of_their_mean_size": 3.9}, "PBEsol against r²SCAN": {"on_each_member's_sign": {"agree": 2, "disagree": 0}, "on_each_pair's_order": {"agree": 1, "disagree": 0}, "mean_difference": -0.45, "mean_absolute_difference_as_percent_of_the_mean_size": 2.0, "mean_absolute_difference_in_changes_between_members_as_percent_of_their_mean_size": 14.9}}}]}